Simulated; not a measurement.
{"material": "amorphous SiO₂/largely crystalline HfO₂ with an oxide layer of 50% Lu and 50% Nb", "family": "dipole layers between amorphous silica and largely crystalline hafnia", "design": {"dopant": "Nb", "codopant": "Lu", "share": 50}, "added_cations_1e14_per_cm2": {"Lu": 3.63, "Nb": 3.63}, "method": "Learned potentials made this structure. NEP89 quenched the two films, and PET-MAD relaxed them, and then, with every mass set to 25 u, melted the middle of the stack at 5000 K, held it at 3200 K for 4.5 ps, cooled it to 1400 K in 9 ps and then to 100 K, and relaxed it. r²SCAN at 500 eV (PAW, Γ point, dipole correction) then relaxed it for up to 12 steps, towards 0.12 eV/Å. Atoms tagged 0 stayed where the potentials put them, and those tagged 2 moved as one body. The undoped stacks' and crystalline oxides' values were calculated beforehand in the DFT code, with the same PAW files. A threshold shift is the vacuum step of a blank, which is the same stack with a layer of HfO₂, less this stack's.", "check_against_measurements": "This method missed its check: for six elements, differences between mean shifts were 0.32 V off, where 0.25 was allowed and predicting no change gives 0.44. That supports a large change's direction, and not its size. The other quantities are unchecked. No measured shift was compared for Lu. No measured shift was compared for Nb.", "limits": "There is no silicon channel, gate metal or fixed charge, and the layer was put at the interface by hand. The potentials have no explicit long-range electrostatics. PET-MAD's energies favour large dipoles more than r²SCAN's do, so it probably exaggerates differences between layers. The slab's free faces can set its gap. The melt's height is fixed by an assumed volume for each oxide, which the added thickness mostly repeats.", "note": "This is one small glass. Its step scatters from glass to glass by 0.6 to 1.2 V, depending on the layer, so only the mean of many is a prediction. A state's shares are as the DFT code divides it among the atoms, and another division would give other shares.", "zero_of_the_shifts": "The blank only adds HfO₂ to HfO₂, which should shift nothing, yet its vacuum step lies 0.26 ± 0.05 V from that of the stack with no layer, for an unknown cause. So the zero of these shifts is unsure by about that much, and those from the blank were mostly more negative than the measured ones.", "threshold_shift_of_all_cells_V": {"mean": 0.104, "standard_error": 0.074, "cells": 128, "mean_from_the_stack_with_no_layer": 0.369}, "r2SCAN": {"vacuum_step_hafnia_less_silica_eV": -0.605, "slab_gap_eV": 3.008, "highest_filled_state_shares": {"O": 0.95, "Si": 0.0, "Hf": 0.05, "Lu": 0.0, "Nb": 0.0}, "lowest_empty_state_shares": {"O": 0.31, "Si": 0.0, "Hf": 0.04, "Lu": 0.0, "Nb": 0.64}, "threshold_shift_V": -0.421, "largest_force_left_eV_per_angstrom": 0.108, "dopants": {"Lu": {"effective_coordination_number": 5.86, "oxygen_bond_angstrom": 2.227, "share_of_its_oxygens_on_Si": 0.23, "share_of_its_oxygens_on_Hf": 0.73}, "Nb": {"effective_coordination_number": 4.51, "oxygen_bond_angstrom": 1.918, "share_of_its_oxygens_on_Si": 0.32, "share_of_its_oxygens_on_Hf": 0.47}}, "Si_O_Si_bridges": 42, "oxygens_on_one_Si": 12, "O_O_bonds": 0}, "structure_from_the_learned_potentials": {"cell_angstrom": [10.5, 10.5, 29.0], "elements": "O Si O Si O O O O O O Si O Si O O O O Si O Si O O O Si O O Si O O O O Si Si Si O O Si O Si O O O O O O O Si Si Si O Si O Si Si O Si O O O O Si O Si Si O O O O O O Si O O Hf O O O O O O O Hf O O Hf O O Hf Hf Hf Hf O O O O O Hf O O O O O Hf O Hf Hf Hf O Hf O Hf Hf O O O Hf O Hf Hf O O O O Hf O O O O O O Hf O O Hf O O Hf O O Hf Hf O O O O Lu Nb Lu O Nb O Nb O Lu O O O Lu O O O O O O O O O Nb", "tags": "100011000101101101011011100110011111000111001110001001111000010000000100112112122211122211122211212112212121122112112112212212222112221121122211111111111111111111111111", "positions_angstrom": [[0.95, 3.893, 9.719], [8.499, 0.38, 6.407], [6.005, 5.307, 8.0], [9.253, 5.872, 6.942], [6.919, 3.83, 9.972], [5.499, 5.687, 11.406], [2.183, 1.842, 8.188], [8.112, 10.235, 7.85], [0.698, 2.908, 6.268], [6.237, 8.937, 9.304], [9.8, 2.844, 7.115], [9.112, 8.406, 10.455], [1.013, 2.334, 9.231], [5.594, 0.103, 7.381], [2.563, 5.364, 11.165], [7.454, 4.572, 12.518], [1.512, 9.627, 7.857], [5.99, 9.742, 10.706], [10.091, 1.973, 8.451], [9.294, 6.937, 9.792], [4.378, 4.009, 9.828], [7.318, 10.379, 5.395], [6.51, 0.68, 9.996], [4.059, 4.728, 11.269], [2.391, 1.999, 12.978], [7.854, 5.862, 6.11], [1.434, 7.113, 6.093], [0.514, 8.93, 16.4], [2.722, 8.442, 9.912], [1.994, 0.681, 5.828], [9.397, 4.352, 7.481], [9.282, 0.654, 13.443], [1.387, 1.139, 12.08], [0.965, 5.073, 10.851], [9.534, 3.594, 18.041], [4.465, 9.89, 11.166], [5.011, 2.874, 6.192], [5.503, 6.865, 5.892], [4.252, 7.87, 5.9], [0.005, 8.105, 19.158], [9.716, 0.285, 14.951], [1.316, 1.52, 10.536], [9.069, 6.907, 8.206], [4.816, 9.271, 5.184], [0.257, 6.368, 10.169], [3.302, 8.315, 12.841], [7.035, 5.046, 11.036], [2.5, 8.381, 8.248], [2.096, 2.129, 6.584], [8.59, 2.023, 6.385], [3.043, 9.124, 11.413], [5.71, 4.23, 5.611], [5.738, 3.947, 8.876], [8.489, 8.569, 11.947], [8.075, 6.091, 10.453], [8.097, 3.676, 18.777], [8.738, 7.296, 12.896], [1.685, 7.072, 7.713], [0.053, 6.23, 5.974], [9.991, 10.393, 6.101], [1.025, 9.971, 6.327], [4.204, 4.081, 12.763], [6.66, 10.376, 8.563], [6.28, 5.552, 6.399], [3.852, 8.416, 7.367], [5.303, 1.534, 5.31], [3.381, 3.003, 6.158], [5.571, 2.79, 7.737], [1.128, 8.597, 5.498], [6.627, 9.681, 18.292], [5.718, 0.02, 5.758], [2.946, 6.941, 5.407], [5.298, 1.828, 18.508], [5.766, 5.18, 13.781], [6.449, 8.975, 21.996], [2.852, 9.311, 18.317], [4.854, 6.733, 14.646], [6.446, 3.728, 21.997], [9.534, 0.206, 17.74], [8.199, 3.402, 23.808], [8.199, 8.653, 23.809], [4.697, 4.842, 22.291], [7.398, 9.239, 14.735], [8.061, 7.197, 19.336], [8.687, 8.978, 18.431], [9.948, 8.976, 21.993], [1.205, 0.96, 23.756], [8.197, 10.091, 22.283], [1.486, 7.815, 17.722], [3.781, 5.817, 16.342], [2.765, 0.754, 19.542], [9.951, 1.001, 21.802], [4.699, 0.96, 23.755], [2.945, 3.729, 21.998], [2.87, 6.35, 18.154], [2.283, 4.761, 15.452], [4.699, 10.09, 22.284], [4.665, 10.328, 20.036], [1.196, 3.4, 23.816], [3.874, 1.984, 16.042], [6.782, 4.188, 17.971], [6.448, 6.252, 21.806], [2.947, 7.506, 23.387], [2.737, 7.602, 15.888], [2.947, 2.253, 23.383], [3.0, 4.627, 19.472], [9.948, 2.255, 23.384], [1.83, 10.082, 11.931], [0.696, 0.514, 16.393], [1.194, 8.653, 23.81], [1.198, 4.84, 22.29], [9.947, 6.167, 19.558], [8.323, 10.237, 20.138], [2.95, 1.006, 21.795], [8.24, 4.815, 20.011], [4.789, 8.747, 18.353], [4.694, 3.4, 23.811], [6.284, 6.156, 19.506], [2.796, 2.941, 14.677], [9.951, 3.725, 21.997], [8.191, 0.963, 23.753], [2.761, 2.715, 19.578], [1.204, 6.212, 23.759], [1.197, 10.092, 22.282], [5.135, 7.652, 19.903], [2.952, 6.256, 21.803], [2.946, 8.98, 22.001], [9.948, 6.252, 21.806], [8.2, 6.212, 23.761], [3.999, 4.199, 17.661], [6.536, 0.702, 19.689], [6.446, 1.002, 21.797], [4.699, 8.649, 23.809], [6.449, 7.504, 23.388], [1.096, 5.066, 20.146], [1.366, 1.241, 18.084], [9.948, 7.508, 23.385], [8.473, 8.001, 16.708], [7.422, 5.878, 14.685], [6.446, 2.254, 23.381], [8.2, 4.842, 22.288], [4.698, 6.209, 23.765], [2.331, 10.211, 15.122], [4.832, 4.87, 20.188], [9.37, 9.658, 12.772], [0.153, 4.41, 16.257], [3.552, 8.956, 14.721], [9.552, 8.41, 14.917], [5.502, 6.806, 17.536], [9.213, 5.296, 13.609], [6.532, 1.662, 15.992], [5.255, 2.845, 16.988], [7.733, 1.167, 13.404], [10.05, 1.284, 19.501], [6.949, 9.127, 11.866], [0.249, 6.062, 17.7], [4.968, 9.109, 16.122], [6.602, 7.532, 15.832], [0.067, 4.831, 12.204], [10.23, 6.268, 14.838], [9.32, 3.844, 14.652], [4.866, 10.497, 13.92], [1.124, 10.484, 20.254], [1.106, 2.41, 15.572], [10.39, 1.479, 12.648], [7.908, 2.23, 19.487], [5.034, 4.222, 15.35], [6.491, 0.342, 14.641]]}, "structure_after_r2SCAN": {"cell_angstrom": [10.5, 10.5, 29.0], "elements": "O Si O Si O O O O O O Si O Si O O O O Si O Si O O O Si O O Si O O O O Si Si Si O O Si O Si O O O O O O O Si Si Si O Si O Si Si O Si O O O O Si O Si Si O O O O O O Si O O Hf O O O O O O O Hf O O Hf O O Hf Hf Hf Hf O O O O O Hf O O O O O Hf O Hf Hf Hf O Hf O Hf Hf O O O Hf O Hf Hf O O O O Hf O O O O O O Hf O O Hf O O Hf O O Hf Hf O O O O Lu Nb Lu O Nb O Nb O Lu O O O Lu O O O O O O O O O Nb", "tags": "100011000101101101011011100110011111000111001110001001111000010000000100112112122211122211122211212112212121122112112112212212222112221121122211111111111111111111111111", "positions_angstrom": [[1.085, 3.78, 9.738], [8.499, 0.38, 6.407], [6.005, 5.307, 8.0], [9.253, 5.872, 6.942], [6.966, 3.721, 9.886], [5.637, 5.52, 11.418], [2.183, 1.842, 8.188], [8.112, 10.235, 7.85], [0.698, 2.908, 6.268], [6.297, 8.896, 9.257], [9.8, 2.844, 7.115], [9.204, 8.277, 10.444], [1.016, 2.241, 9.241], [5.594, 0.103, 7.381], [2.658, 5.311, 11.193], [7.631, 4.316, 12.406], [1.512, 9.627, 7.857], [6.086, 9.64, 10.695], [10.091, 1.973, 8.451], [9.384, 6.827, 9.773], [4.399, 3.975, 9.815], [7.318, 10.379, 5.395], [6.545, 0.619, 10.025], [4.137, 4.638, 11.282], [2.599, 1.816, 12.782], [7.854, 5.862, 6.11], [1.434, 7.113, 6.093], [0.815, 8.56, 16.266], [2.774, 8.352, 9.877], [1.994, 0.681, 5.828], [9.397, 4.352, 7.481], [9.474, 0.429, 13.433], [1.503, 0.956, 12.006], [1.08, 4.987, 10.821], [9.814, 3.19, 17.801], [4.556, 9.752, 11.138], [5.011, 2.874, 6.192], [5.503, 6.865, 5.892], [4.252, 7.87, 5.9], [0.307, 7.626, 19.017], [9.945, 0.002, 14.912], [1.254, 1.288, 10.464], [9.069, 6.907, 8.206], [4.816, 9.271, 5.184], [0.354, 6.25, 10.098], [3.453, 8.046, 12.724], [7.16, 4.885, 10.983], [2.5, 8.381, 8.248], [2.096, 2.129, 6.584], [8.59, 2.023, 6.385], [3.156, 8.959, 11.383], [5.71, 4.23, 5.611], [5.738, 3.947, 8.876], [8.595, 8.4, 11.939], [8.186, 5.936, 10.407], [8.388, 3.203, 18.553], [8.828, 7.088, 12.845], [1.685, 7.072, 7.713], [0.053, 6.23, 5.974], [9.991, 10.393, 6.101], [1.025, 9.971, 6.327], [4.305, 3.892, 12.715], [6.66, 10.376, 8.563], [6.28, 5.552, 6.399], [3.852, 8.416, 7.367], [5.303, 1.534, 5.31], [3.381, 3.003, 6.158], [5.571, 2.79, 7.737], [1.128, 8.597, 5.498], [6.935, 9.187, 18.123], [5.718, 0.02, 5.758], [2.946, 6.941, 5.407], [5.528, 1.363, 18.368], [5.982, 4.871, 13.691], [6.783, 8.442, 21.793], [3.153, 8.899, 18.156], [5.102, 6.433, 14.512], [6.78, 3.195, 21.794], [9.858, -0.26, 17.617], [8.533, 2.869, 23.605], [8.533, 8.12, 23.606], [5.031, 4.309, 22.088], [7.663, 8.936, 14.658], [8.378, 6.712, 19.162], [9.011, 8.516, 18.291], [10.282, 8.443, 21.79], [1.539, 0.426, 23.553], [8.531, 9.558, 22.08], [1.776, 7.422, 17.578], [4.058, 5.458, 16.22], [3.097, 0.32, 19.37], [10.285, 0.468, 21.599], [5.033, 0.426, 23.552], [3.279, 3.196, 21.795], [3.209, 5.996, 18.043], [2.559, 4.433, 15.304], [5.033, 9.556, 22.081], [4.992, 9.834, 19.849], [1.53, 2.866, 23.613], [4.182, 1.607, 15.824], [7.056, 3.708, 17.765], [6.782, 5.719, 21.603], [3.281, 6.972, 23.185], [3.008, 7.225, 15.757], [3.281, 1.72, 23.18], [3.306, 4.199, 19.314], [10.282, 1.722, 23.181], [1.947, 9.898, 11.918], [1.004, 0.149, 16.254], [1.527, 8.12, 23.607], [1.532, 4.307, 22.088], [10.261, 5.673, 19.368], [8.636, 9.763, 19.957], [3.284, 0.473, 21.593], [8.552, 4.31, 19.803], [5.07, 8.287, 18.25], [5.028, 2.867, 23.609], [6.596, 5.695, 19.352], [3.102, 2.646, 14.516], [10.285, 3.192, 21.794], [8.525, 0.43, 23.55], [3.065, 2.284, 19.396], [1.538, 5.679, 23.557], [1.531, 9.559, 22.08], [5.437, 7.171, 19.774], [3.286, 5.722, 21.6], [3.28, 8.447, 21.798], [10.281, 5.718, 21.603], [8.534, 5.678, 23.558], [4.233, 3.789, 17.493], [6.851, 0.228, 19.49], [6.78, 0.469, 21.594], [5.033, 8.116, 23.606], [6.783, 6.97, 23.185], [1.395, 4.567, 19.955], [1.664, 0.835, 17.94], [10.282, 6.975, 23.182], [8.778, 7.582, 16.546], [7.64, 5.521, 14.636], [6.78, 1.721, 23.178], [8.534, 4.308, 22.085], [5.032, 5.676, 23.562], [2.592, 9.854, 14.996], [5.169, 4.37, 19.988], [9.55, 9.456, 12.715], [0.464, 4.02, 16.074], [3.814, 8.596, 14.614], [9.822, 8.128, 14.795], [5.811, 6.372, 17.382], [9.369, 5.031, 13.567], [6.826, 1.278, 15.943], [5.514, 2.436, 16.879], [7.915, 0.903, 13.394], [10.378, 0.823, 19.358], [7.065, 8.997, 11.828], [0.609, 5.628, 17.528], [5.233, 8.758, 16.001], [6.874, 7.212, 15.728], [0.174, 4.68, 12.127], [10.46, 5.978, 14.723], [9.541, 3.521, 14.518], [5.085, 10.125, 13.816], [1.466, 10.002, 20.056], [1.431, 2.062, 15.429], [10.558, 1.309, 12.677], [8.211, 1.746, 19.236], [5.291, 3.858, 15.218], [6.69, -0.008, 14.577]]}, "run_times": ["melt and quench of 2 cells with the learned potential PET-MAD, 64 runs (168 atoms): 2,389 to 7,216 s each on 4 vCPUs (AMD EPYC, Intel Xeon).", "r²SCAN relaxation, 128 runs (168 atoms): 129 to 948 s each on 16 vCPUs (AMD EPYC, Intel Xeon).", "HSE06 single point, 4 runs (168 atoms): 418 to 875 s each on 16 vCPUs (AMD EPYC, Intel Xeon)."]}